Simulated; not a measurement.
{"formula": "RbRhIO6", "space_group": "P312", "property": "orbital make-up of the electronic states", "method": {"name": "r²SCAN, with Löwdin's projections of the states", "program": "our DFT code", "known_error": "In our tests on 61 crystals, our DFT code and VASP agreed within 0.05 eV on a centre and 1 point on a share nine times in ten, but another choice of orbitals often changes a share by 10 to 60% of itself, and typically moves a centre by 0.1 eV, or by 0.3 for an early metal's d and 0.7 for a metal's p."}, "notes": ["Our DFT code projects the states on free atoms' orbitals, made orthogonal by Löwdin's method, and our own script averages over energy, so counts and shares are approximate.", "A shell's centre is the mean energy of the middle 80% of its filled states, over all its element's atoms, and its marks are the means around their 10% and 90% points. Its count includes its share of the bonds, so a formally empty shell has one too.", "What a shell has below the lowest energy that is counted, as in the 2s bands of N, O and F, is left out, so its count can be short.", "Energies are from the valence-band top, and states are counted down to −12 eV, or −17 for Rb 4p. A shell may have gaps between its marks, so its centre is a mean and needn't be a level. Weight in a distant band can pull a mark far out, and the centre too.", "The shares of the highest filled and the lowest empty state are means over any states that are degenerate with them. Those within 0.3 eV can differ, since a flatter band nearby can outweigh that state.", "The rest of the states lies in shells that aren't named, such as most elements' outer s, or in no orbital, as between the atoms. Most metals' empty p shells aren't projected on, so their neighbours' counts and shares take in part of that weight.", "These states are calculated without spin–orbit coupling, which would split I 5p and Rb 4p.", "The remaining notes are on the crystal's structure and ground state.", "The magnetic orders were compared without spin–orbit coupling, which is strong on Rh, and can change which is lowest.", "r²SCAN can choose the wrong magnetic order, or give one to a crystal that really has none."], "caution": "The crystal's structure or ground state is in some doubt; see the notes after the results.", "structure": {"cell": {"a": 5.174, "c": 6.39}, "sites": [["Rb", "1a", 0, 0, 0], ["Rh", "1d", "1/3", "2/3", 0.5], ["I", "1f", "2/3", "1/3", 0.5], ["O", "6l", 0.3831, 0.0116, 0.6689]], "relaxed_in": "r²SCAN", "starting_structure": "a calculated one from the Open Quantum Materials Database"}, "values": {"filled_shells": {"Rb 4p": {"electrons_per_atom": 6.0, "centre_eV": -8.99, "lower_mark_eV": -9.1, "upper_mark_eV": -8.6}, "Rh 4d": {"electrons_per_atom": 6.9, "centre_eV": -3.2, "lower_mark_eV": -6.5, "upper_mark_eV": -0.4}, "I 5p": {"electrons_per_atom": 1.5, "centre_eV": -6.99, "lower_mark_eV": -7.7, "upper_mark_eV": -3.8}, "O 2p": {"electrons_per_atom": 4.9, "centre_eV": -3.47, "lower_mark_eV": -6.8, "upper_mark_eV": -1.4}}, "shares_within_0.3_eV_of_the_valence_band_top_percent": {"Rh 4d": 50, "O 2p": 47, "I 5p": 1, "the rest": 2}, "shares_within_0.3_eV_of_the_conduction_band_bottom_percent": {"Rh 4d": 54, "O 2p": 42, "I 5p": 1, "the rest": 3}, "shares_of_the_highest_filled_state_percent": {"Rh 4d": 49, "O 2p": 48, "I 5p": 1, "the rest": 2}, "shares_of_the_lowest_empty_state_percent": {"Rh 4d": 56, "O 2p": 39, "I 5p": 3, "the rest": 2}, "other_spins_edge_below_the_valence_band_top_eV": 0.22, "other_spins_edge_above_the_conduction_band_bottom_eV": 1.76, "top_and_bottom_have_opposite_spins": false}, "ground_state": {"method": "r²SCAN", "program": "our DFT code", "energy_above_hull_meV_per_atom": 52, "magnetic_order": "ferromagnetic", "kind_of_order_is_decided_in_this_method": false}, "notes_on_the_results": {"notes": ["The highest energy at which Rb 4p holds most of the states is −8.78 eV, and the next band begins 0.90 eV above that.", "The remaining notes are on the crystal's structure and ground state.", "The magnetic order is undecided, since the lowest states are too close to rank with confidence.", "A distortion to a lower symmetry strains the crystal by up to 1.7% and shifts atoms by up to 0.06 Å, which is averaged out in the structure that is given.", "Without a U, the gap in r²SCAN of a compound with moments on an open d shell can be several times too narrow."]}, "run_times": {"this_property": ["Our DFT code, r²SCAN single point with density of states (9 atoms, 245 k-points, 1,296-point k-mesh for the density of states, spin-polarised): 2.3 min on 16 vCPUs (Intel Xeon)."]}}